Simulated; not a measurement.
{"formula": "Cr4GaC2S", "space_group": "P-6m2", "property": "altermagnetism and spin splitting", "method": {"name": "r²SCAN", "program": "dft", "known_error": "Its classing of a given order agreed with a second analysis for all 137 antiferromagnets in our tests, so it is as sure as the calculated order and structure."}, "notes": ["The remaining notes are on the crystal's structure and ground state.", "r²SCAN can give a metal moments that are too large, or that the real one lacks, and can choose the wrong order."], "values": {"is_altermagnet": false, "largest_spin_moment_within_a_sphere_μB": 2.14, "best_other_order_less_best_altermagnet_meV_per_magnetic_atom": -26}, "structure": {"cell": {"a": 3.074, "c": 11.497}, "sites": [["Cr", "2g", 0, 0, 0.3564], ["Cr", "2h", "1/3", "2/3", 0.1794], ["Ga", "1a", 0, 0, 0], ["C", "2i", "2/3", "1/3", 0.2636], ["S", "1d", "1/3", "2/3", 0.5]], "relaxed_in": "r²SCAN", "starting_structure": "a calculated one from the Open Quantum Materials Database"}, "ground_state": {"method": "r²SCAN", "program": "dft", "energy_above_hull_meV_per_atom": 21, "magnetic_order": "antiferromagnetic"}, "notes_on_the_results": {"notes": ["In the calculated order, spins are opposed in all of the Cr1–Cr2 pairs at 2.70 Å and in none of the Cr1–Cr1 pairs at 3.07 Å. An element's sites are numbered as they come in the structure. The real crystal's pattern can be another.", "It isn't an altermagnet, since a translation takes one spin's atoms to the other's, which makes the two spins' bands the same at every k-point. Of the orders that were searched, the best altermagnet lies 26 meV per Cr higher. That compares the best order of each sort on the structure and k-points of the search's rougher runs, and so leaves out what each gains by relaxing."]}}